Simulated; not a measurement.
{"material": "amorphous SiO₂/largely crystalline HfO₂ with an oxide layer of 50% In and 50% Ti", "family": "dipole layers between amorphous silica and largely crystalline hafnia", "design": {"dopant": "In", "codopant": "Ti", "share": 50}, "added_cations_1e14_per_cm2": {"In": 3.63, "Ti": 3.63}, "method": "Learned potentials made this structure. NEP89 quenched the two films, and PET-MAD relaxed them, and then, with every mass set to 25 u, melted the middle of the stack at 5000 K, held it at 3200 K for 4.5 ps, cooled it to 1400 K in 9 ps and then to 100 K, and relaxed it. r²SCAN at 500 eV (PAW, Γ point, dipole correction) then relaxed it for up to 12 steps, towards 0.12 eV/Å. Atoms tagged 0 stayed where the potentials put them, and those tagged 2 moved as one body. The undoped stacks' and crystalline oxides' values were calculated beforehand in the DFT code, with the same PAW files. A threshold shift is the vacuum step of a blank, which is the same stack with a layer of HfO₂, less this stack's.", "check_against_measurements": "This method missed its check: for six elements, differences between mean shifts were 0.32 V off, where 0.25 was allowed and predicting no change gives 0.44. That supports a large change's direction, and not its size. The other quantities are unchecked. No measured shift was compared for In. Measured with Ti alone, in other stacks: about +0.25 V for 1 nm of its oxide (Maeng et al., Applied Physics Letters 96, 082905, 2010).", "limits": "There is no silicon channel, gate metal or fixed charge, and the layer was put at the interface by hand. The potentials have no explicit long-range electrostatics. PET-MAD's energies favour large dipoles more than r²SCAN's do, so it probably exaggerates differences between layers. The slab's free faces can set its gap. The melt's height is fixed by an assumed volume for each oxide, which the added thickness mostly repeats.", "note": "This is one small glass. Its step scatters from glass to glass by 0.6 to 1.2 V, depending on the layer, so only the mean of many is a prediction. A state's shares are as the DFT code divides it among the atoms, and another division would give other shares.", "zero_of_the_shifts": "The blank only adds HfO₂ to HfO₂, which should shift nothing, yet its vacuum step lies 0.26 ± 0.05 V from that of the stack with no layer, for an unknown cause. So the zero of these shifts is unsure by about that much, and those from the blank were mostly more negative than the measured ones. This layer's mean shift is negative from the blank and positive from the stack with no layer, so the calculation doesn't show which way it moves a threshold.", "threshold_shift_of_all_cells_V": {"mean": -0.048, "standard_error": 0.059, "cells": 126, "mean_from_the_stack_with_no_layer": 0.223}, "r2SCAN": {"vacuum_step_hafnia_less_silica_eV": -2.228, "slab_gap_eV": 2.971, "highest_filled_state_shares": {"Si": 0.03, "O": 0.94, "Hf": 0.03, "Ti": 0.0, "In": 0.0}, "lowest_empty_state_shares": {"Si": 0.01, "O": 0.23, "Hf": 0.03, "Ti": 0.72, "In": 0.02}, "threshold_shift_V": 0.748, "largest_force_left_eV_per_angstrom": 0.12, "dopants": {"In": {"effective_coordination_number": 5.01, "oxygen_bond_angstrom": 2.141, "share_of_its_oxygens_on_Si": 0.39, "share_of_its_oxygens_on_Hf": 0.61}, "Ti": {"effective_coordination_number": 4.24, "oxygen_bond_angstrom": 1.865, "share_of_its_oxygens_on_Si": 0.31, "share_of_its_oxygens_on_Hf": 0.56}}, "Si_O_Si_bridges": 40, "oxygens_on_one_Si": 16, "O_O_bonds": 0}, "structure_from_the_learned_potentials": {"cell_angstrom": [10.5, 10.5, 29.0], "elements": "Si O Si O O O O O O Si O O Si O O O Si O O O Si O O O Si O O O O O Si O Si Si Si Si Si Si O O O O O Si Si O O O Si O O Si O Si Si O O Si O Si O O O O Si O O O O O Si O O Hf O O O O O O O O Hf Hf O Hf O O Hf O O O O O O O O O Hf Hf Hf Hf Hf Hf Hf O Hf O O O O O Hf Hf Hf Hf O O O Hf O O O Hf O O O Hf O O O O O Hf Hf O O O O Hf O Hf O O Ti O O O In O O Ti O O Ti O O O O In In In O O Ti O", "tags": "0010100110000100011111110000010100001110001101101101011001100100011011102112212211121121212121122212121112211112112122112222112222121221121212211111111111111111111111", "positions_angstrom": [[4.132, 8.754, 6.019], [2.688, 8.373, 5.318], [8.155, 9.222, 15.359], [7.721, 10.191, 6.38], [8.542, 8.892, 12.15], [3.812, 10.216, 6.627], [1.936, 1.716, 6.138], [3.732, 3.229, 10.064], [3.632, 9.374, 12.187], [5.612, 3.394, 6.731], [0.353, 2.418, 8.228], [10.269, 0.332, 6.734], [8.254, 7.881, 8.555], [9.315, 2.919, 10.38], [8.756, 3.938, 7.99], [3.432, 5.638, 8.438], [9.342, 2.672, 8.821], [1.99, 1.479, 11.08], [1.879, 7.568, 12.253], [5.695, 5.162, 10.41], [3.458, 7.873, 11.694], [4.604, 8.336, 14.877], [8.247, 3.656, 12.624], [1.386, 6.22, 10.033], [0.407, 1.832, 6.689], [3.043, 1.366, 8.407], [9.001, 9.326, 8.538], [4.945, 4.82, 6.308], [0.233, 7.231, 5.639], [7.551, 9.803, 16.776], [9.237, 6.753, 6.077], [3.381, 7.824, 10.059], [8.638, 3.799, 6.363], [2.546, 6.866, 9.062], [3.883, 5.871, 6.882], [1.753, 7.31, 6.165], [0.969, 6.319, 11.594], [7.687, 10.212, 12.572], [6.117, 2.881, 11.072], [9.83, 2.774, 5.862], [2.514, 5.866, 5.987], [5.71, 3.415, 8.335], [10.46, 2.178, 12.615], [1.425, 1.497, 12.643], [7.04, 8.724, 6.161], [2.281, 2.542, 13.622], [4.417, 0.723, 10.583], [8.46, 1.379, 8.343], [5.295, 3.68, 9.887], [8.258, 1.041, 11.919], [4.424, 7.41, 6.907], [8.454, 7.377, 11.584], [5.634, 8.903, 5.357], [4.741, 4.519, 15.301], [9.049, 2.46, 11.914], [9.16, 6.843, 7.7], [8.917, 5.226, 5.65], [3.229, 1.687, 10.015], [8.005, 7.371, 10.039], [3.354, 1.25, 6.839], [6.888, 8.104, 7.683], [9.926, 6.746, 11.741], [7.098, 3.296, 6.066], [4.581, 2.198, 6.327], [8.854, 0.055, 7.493], [4.39, 1.018, 13.341], [6.163, 9.939, 12.127], [1.863, 7.658, 7.784], [7.393, 6.48, 12.422], [3.139, 4.815, 15.107], [4.669, 0.101, 12.057], [8.114, 7.74, 5.415], [9.267, 1.612, 23.628], [6.534, 4.53, 12.139], [8.104, 5.123, 19.998], [6.458, 1.61, 23.678], [9.268, 5.115, 23.626], [8.169, 8.828, 19.879], [1.528, 3.361, 21.867], [4.024, 8.611, 23.629], [2.812, 8.628, 19.971], [0.028, 6.761, 17.704], [1.479, 8.632, 18.159], [0.062, 10.359, 23.255], [8.244, 3.483, 18.079], [6.202, 1.507, 16.866], [4.019, 1.617, 23.624], [5.375, 5.397, 19.305], [7.896, 1.612, 22.156], [5.868, 0.228, 18.534], [4.06, 6.86, 21.67], [0.104, 3.963, 15.17], [9.274, 8.613, 23.629], [5.741, 2.982, 18.121], [0.127, 8.502, 19.674], [4.016, 5.115, 23.63], [6.457, 5.11, 23.68], [4.053, 3.368, 21.67], [6.859, 4.968, 17.975], [5.312, 6.862, 23.255], [6.727, 8.765, 18.421], [2.647, 5.113, 22.154], [9.502, 3.26, 19.591], [9.323, 6.823, 19.491], [4.115, 6.944, 19.507], [6.778, 3.362, 21.866], [0.065, 6.862, 23.251], [4.717, 0.384, 15.984], [2.149, 8.763, 16.079], [8.341, 1.504, 19.981], [2.679, 3.469, 18.104], [9.304, 3.36, 21.672], [1.542, 5.105, 18.381], [1.754, 1.591, 18.09], [7.895, 5.112, 22.155], [4.204, 10.215, 19.595], [9.307, 10.36, 21.671], [1.209, 5.112, 23.677], [7.695, 6.935, 18.124], [9.707, 10.483, 19.654], [1.208, 1.611, 23.682], [6.465, 8.613, 23.681], [6.782, 10.361, 21.863], [5.308, 3.362, 23.253], [5.44, 8.517, 20.009], [0.175, 3.25, 17.733], [6.783, 6.863, 21.869], [5.315, 10.36, 23.254], [1.532, 10.362, 21.867], [4.058, 10.358, 21.672], [3.214, 1.546, 19.865], [9.308, 6.863, 21.669], [2.275, 1.536, 16.141], [2.651, 8.613, 22.155], [2.644, 1.612, 22.156], [2.909, 10.223, 18.043], [0.112, 5.11, 19.735], [1.534, 6.864, 21.861], [5.573, 4.942, 13.929], [0.058, 3.36, 23.255], [0.725, 6.55, 14.637], [7.9, 8.612, 22.156], [1.215, 8.61, 23.678], [2.837, 5.22, 20.033], [9.186, 3.408, 16.363], [9.759, 8.837, 15.403], [1.354, 0.047, 13.371], [7.556, 7.705, 15.084], [5.889, 7.144, 13.858], [4.851, 8.194, 17.652], [5.487, 5.278, 16.5], [1.434, 4.764, 14.277], [4.9, 2.878, 15.491], [0.402, 1.672, 19.786], [3.516, 1.724, 14.846], [0.332, 10.409, 17.946], [4.519, 6.894, 12.331], [7.931, 2.125, 15.99], [8.326, 5.037, 16.202], [4.256, 3.504, 19.51], [1.137, 8.703, 14.234], [9.479, 6.697, 15.808], [1.28, 4.996, 12.454], [7.762, 10.273, 14.199], [3.996, 9.142, 16.265], [2.594, 6.82, 18.094]]}, "structure_after_r2SCAN": {"cell_angstrom": [10.5, 10.5, 29.0], "elements": "Si O Si O O O O O O Si O O Si O O O Si O O O Si O O O Si O O O O O Si O Si Si Si Si Si Si O O O O O Si Si O O O Si O O Si O Si Si O O Si O Si O O O O Si O O O O O Si O O Hf O O O O O O O O Hf Hf O Hf O O Hf O O O O O O O O O Hf Hf Hf Hf Hf Hf Hf O Hf O O O O O Hf Hf Hf Hf O O O Hf O O O Hf O O O Hf O O O O O Hf Hf O O O O Hf O Hf O O Ti O O O In O O Ti O O Ti O O O O In In In O O Ti O", "tags": "0010100110000100011111110000010100001110001101101101011001100100011011102112212211121121212121122212121112211112112122112222112222121221121212211111111111111111111111", "positions_angstrom": [[4.132, 8.754, 6.019], [2.688, 8.373, 5.318], [8.268, 9.365, 15.204], [7.721, 10.191, 6.38], [8.607, 8.942, 12.082], [3.812, 10.216, 6.627], [1.936, 1.716, 6.138], [3.753, 3.28, 10.061], [3.689, 9.435, 12.107], [5.612, 3.394, 6.731], [0.353, 2.418, 8.228], [10.269, 0.332, 6.734], [8.254, 7.881, 8.555], [9.356, 3.007, 10.364], [8.756, 3.938, 7.99], [3.432, 5.638, 8.438], [9.342, 2.672, 8.821], [2.017, 1.52, 11.015], [1.924, 7.642, 12.192], [5.754, 5.199, 10.368], [3.511, 7.929, 11.632], [4.739, 8.51, 14.704], [8.288, 3.654, 12.634], [1.363, 6.262, 10.004], [0.407, 1.832, 6.689], [3.043, 1.366, 8.407], [9.001, 9.326, 8.538], [4.945, 4.82, 6.308], [0.233, 7.231, 5.639], [7.73, 9.972, 16.63], [9.237, 6.753, 6.077], [3.409, 7.838, 10.014], [8.638, 3.799, 6.363], [2.546, 6.866, 9.062], [3.883, 5.871, 6.882], [1.753, 7.31, 6.165], [1.01, 6.379, 11.565], [7.743, 10.272, 12.444], [6.145, 2.919, 11.059], [9.83, 2.774, 5.862], [2.514, 5.866, 5.987], [5.71, 3.415, 8.335], [10.504, 2.204, 12.587], [1.494, 1.59, 12.574], [7.04, 8.724, 6.161], [2.381, 2.675, 13.478], [4.471, 0.777, 10.499], [8.46, 1.379, 8.343], [5.318, 3.716, 9.874], [8.33, 1.073, 11.759], [4.424, 7.41, 6.907], [8.516, 7.417, 11.559], [5.634, 8.903, 5.357], [4.824, 4.633, 15.204], [9.102, 2.495, 11.875], [9.16, 6.843, 7.7], [8.917, 5.226, 5.65], [3.263, 1.738, 9.976], [8.041, 7.351, 10.035], [3.354, 1.25, 6.839], [6.888, 8.104, 7.683], [9.977, 6.788, 11.78], [7.098, 3.296, 6.066], [4.581, 2.198, 6.327], [8.854, 0.055, 7.493], [4.491, 1.106, 13.215], [6.225, 9.969, 12.006], [1.863, 7.658, 7.784], [7.466, 6.519, 12.4], [3.224, 4.901, 15.038], [4.74, 0.147, 11.956], [8.114, 7.74, 5.415], [9.411, 1.813, 23.398], [6.609, 4.563, 12.08], [8.236, 5.313, 19.767], [6.602, 1.811, 23.448], [9.412, 5.316, 23.396], [8.286, 9.002, 19.673], [1.672, 3.562, 21.636], [4.167, 8.812, 23.399], [2.937, 8.816, 19.754], [0.144, 6.944, 17.494], [1.6, 8.823, 17.956], [0.206, 10.56, 23.025], [8.366, 3.634, 17.882], [6.316, 1.673, 16.681], [4.162, 1.818, 23.394], [5.512, 5.598, 19.106], [8.04, 1.813, 21.925], [6.001, 0.401, 18.333], [4.203, 7.061, 21.439], [0.199, 4.01, 14.981], [9.418, 8.814, 23.398], [5.89, 3.156, 17.943], [0.242, 8.699, 19.456], [4.159, 5.316, 23.4], [6.601, 5.311, 23.449], [4.197, 3.569, 21.439], [7.007, 5.134, 17.796], [5.456, 7.062, 23.025], [6.854, 8.926, 18.218], [2.791, 5.314, 21.923], [9.652, 3.448, 19.367], [9.462, 7.015, 19.267], [4.242, 7.139, 19.279], [6.922, 3.563, 21.635], [0.209, 7.062, 23.02], [4.841, 0.532, 15.824], [2.266, 8.914, 15.902], [8.463, 1.7, 19.759], [2.806, 3.656, 17.886], [9.448, 3.561, 21.441], [1.674, 5.299, 18.15], [1.875, 1.772, 17.892], [8.039, 5.313, 21.924], [4.335, 10.399, 19.375], [9.451, 10.561, 21.441], [1.353, 5.313, 23.446], [7.84, 7.112, 17.899], [9.814, 10.679, 19.419], [1.352, 1.812, 23.452], [6.608, 8.814, 23.45], [6.926, 10.562, 21.633], [5.452, 3.563, 23.023], [5.567, 8.707, 19.802], [0.299, 3.406, 17.534], [6.927, 7.064, 21.638], [5.459, 10.561, 23.023], [1.675, 10.563, 21.636], [4.202, 10.559, 21.442], [3.348, 1.738, 19.643], [9.452, 7.064, 21.438], [2.377, 1.679, 15.965], [2.794, 8.814, 21.925], [2.788, 1.813, 21.926], [3.032, 10.403, 17.84], [0.247, 5.297, 19.509], [1.678, 7.064, 21.631], [5.624, 5.019, 13.821], [0.202, 3.561, 23.025], [0.842, 6.614, 14.542], [8.044, 8.813, 21.926], [1.359, 8.811, 23.448], [2.966, 5.411, 19.803], [9.282, 3.525, 16.163], [9.866, 8.962, 15.197], [1.513, 0.169, 13.343], [7.637, 7.857, 14.965], [5.97, 7.221, 13.763], [4.972, 8.363, 17.466], [5.587, 5.446, 16.351], [1.535, 4.852, 14.173], [5.01, 2.997, 15.373], [0.526, 1.845, 19.592], [3.613, 1.86, 14.682], [0.458, 10.604, 17.729], [4.55, 6.948, 12.292], [8.033, 2.255, 15.793], [8.425, 5.159, 15.99], [4.382, 3.699, 19.286], [1.247, 8.788, 14.085], [9.552, 6.834, 15.63], [1.377, 5.037, 12.362], [7.819, 10.408, 14.063], [4.107, 9.311, 16.081], [2.712, 7.009, 17.879]]}, "run_times": ["melt and quench of 2 cells with the learned potential PET-MAD, 64 runs (166 atoms): 2,006 to 6,057 s each on 4 vCPUs (AMD EPYC, Intel Xeon).", "r²SCAN relaxation, 127 runs (166 atoms): 87 to 971 s each on 16 vCPUs (AMD EPYC, Intel Xeon).", "HSE06 single point, 4 runs (166 atoms): 554 to 1,938 s each on 16 vCPUs (AMD EPYC, Intel Xeon)."]}